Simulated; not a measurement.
{"material": "amorphous Ca₅₀Si₅₀ oxide", "family": "silicate glasses and oxynitrides", "design": {"base": "Si", "second": "Ca", "second_percent": 50, "third": null, "third_percent": 0, "fourth": null, "fourth_percent": 0, "nitrogen": 0}, "nominal_atomic_percent": {"Ca": 20.0, "O": 60.0, "Si": 20.0}, "method": "The learned potential PET-MAD-S 1.6 cooled 6 melts of about 100 atoms (starting temperature 3700 to 4100 K) at 82 to 90 K/ps, with its pressure corrected to DFT's, to 45% of their starting temperature, and then to 300 K in a few ps. r²SCAN+rVV10 then relaxed each glass's atoms and volume at 0 K. Springs kept the hot anions from pairing. So fast a quench leaves more disorder than a real glass has, and the composition may really crystallise or unmix. VASP then calculated the cells in r²SCAN+rVV10 at one k-point, without spin. A cell counts as relaxed if no force is over 0.15 eV/Å. A learned potential proposes how the ions follow a strain or a field, and directions in which it slides are pinned. That can leave one cell's modulus a fifth too high. The moduli are Voigt's averages, an upper bound. Neighbours are counted within 1.32 times the cation's usual distance to its three nearest anions, and their means are over the cations. The mean bond length averages each kind of bond's median. The formation energy is from the elements' crystals and molecules, whose runs had their own cutoff and k-meshes, with no correction. The electrons' responses are plain r²SCAN's. The spectrum is of independent electrons on a finer mesh, with the empty bands raised by HSE06's shift. Tauc's line is fitted where α is 30,000 to 200,000 per cm, and no gap is given where it ends well below the cells' lowest transitions. The index is at 633 nm, from ε∞ in a finite field, with that spectrum's dispersion.", "check_against_measurements": {"summary": "Against measurements on dense films and bulk glasses of oxides and oxynitrides, this method's mean error, and its root-mean-square error in a change, were: density 1% low and 5% (45 cases); Young's modulus 18% low and 21% (29 cases); index 1% high and 3% (34 cases); dielectric constant κ 3% low and 37% (76 cases); Tauc gap 13% low and 23% (31 cases, and 1 with no value). Over amorphous materials of all sorts, they were 1% high and 2% for 50 bond lengths, and 1% high and 13% for 53 coordination numbers. No formation energy or thermal conductivity was compared.", "properties": {"density": {"bar": "met", "least_change_taken_as_resolved": "12%"}, "Young's modulus": {"bar": "missed, with an error in a change of 21% (23% among films), against a bar of 11% and 64% for predicting no change", "least_change_taken_as_resolved": "26%"}, "refractive index": {"bar": "missed, with an error in a change of 4.1% among films, against a bar of 3.5% and 19% for predicting no change", "least_change_taken_as_resolved": "7%"}, "dielectric constant κ": {"bar": "missed, with an error in a change of 37% (45% among films), against a bar of 15% and 90% for predicting no change", "least_change_taken_as_resolved": "57%"}, "Tauc gap": {"bar": "missed, with an error in a change of 23%, against a bar of 9% and 39% for predicting no change", "least_change_taken_as_resolved": "26%"}, "mean bond length": {"bar": "missed, with an error in a change of 2.7% among films, against a bar of 2% and 22% for predicting no change", "least_change_taken_as_resolved": "4%"}, "mean coordination number": {"bar": "missed, with an error in a change of 13% (15% among films), against a bar of 10% and 69% for predicting no change", "least_change_taken_as_resolved": "17%"}}}, "density_g_per_cm3": {"mean": 2.817, "standard_error": 0.021, "cells": 6}, "youngs_modulus_gpa": {"mean": 72.134, "standard_error": 4.223, "cells": 6}, "refractive_index": {"mean": 1.64, "standard_error": 0.005, "cells": 4}, "static_dielectric_constant": {"mean": 8.794, "standard_error": 0.344, "cells": 4}, "tauc_gap_ev": {"mean": 6.249, "standard_error": 0.046, "cells": 4}, "mean_coordination": {"mean": 5.062, "standard_error": 0.049, "cells": 6}, "mean_bond_length_angstrom": {"mean": 2.085, "standard_error": 0.007, "cells": 6}, "formation_energy_ev_per_atom": {"mean": -3.217, "standard_error": 0.004, "cells": 6}, "reuss_lower_bound_on_youngs_modulus_gpa": 62.118, "neighbours": {"Ca": {"O": {"number": 6.125, "median_distance_angstrom": 2.383}}, "O": {"Ca": {"number": 2.042, "median_distance_angstrom": 2.383}, "Si": {"number": 1.333, "median_distance_angstrom": 1.628}}, "Si": {"O": {"number": 4.0, "median_distance_angstrom": 1.628}}}, "spectrum": {"note": "Near and below the gap it includes the defect states that so fast a quench leaves.", "photon_energy_ev": [5.2, 5.7, 6.2, 6.7, 7.2, 7.7, 8.2, 8.7, 9.2], "epsilon_2": [0.0, 0.006, 0.032, 0.1, 0.253, 0.544, 0.958, 1.478, 2.054]}, "notes_on_the_results": {"remarks": ["HSE06's highest filled and lowest empty levels at Γ, which may be a defect's, lie 5.38, 5.74, 5.59, 5.60 eV apart in the cells. It puts the six levels on each side of the gap 1.18 eV further apart, on average, than r²SCAN does.", "Tauc's line is fitted to the cells' mean r²SCAN spectrum of independent electrons, raised by that much, where α is 30,000 to 200,000 cm⁻¹. α first reaches 10,000 cm⁻¹ at 6.50 eV and 100,000 cm⁻¹ at 7.70 eV.", "The cells' own indices are 1.626, 1.642, 1.652, 1.641, and those cells' mean density is 2.813 g/cm³."]}, "run_times": ["melt and quench on the learned potential PET-MAD-S 1.6, 6 runs (100 atoms): 4,284 to 7,601 s each on 4 vCPUs (AMD EPYC, Intel Xeon).", "r²SCAN+rVV10 relaxation in VASP, 6 runs (100 atoms): 386 to 1,084 s each on 16 vCPUs (AMD EPYC, Intel Xeon).", "r²SCAN response to a field in VASP, 4 runs (100 atoms): 940 to 2,297 s each on 16 vCPUs (AMD EPYC, Intel Xeon).", "r²SCAN+rVV10 force constants in VASP, 4 runs (100 atoms): 499 to 1,068 s each on 16 vCPUs (AMD EPYC, Intel Xeon).", "r²SCAN+rVV10 elastic constants in VASP, 6 runs (100 atoms): 780 to 1,297 s each on 16 vCPUs (AMD EPYC, Intel Xeon).", "HSE06 levels in VASP, 4 runs (100 atoms): 160 to 328 s each on 16 vCPUs (AMD EPYC, Intel Xeon).", "r²SCAN optical spectrum in VASP, 4 runs (100 atoms): 559 to 832 s each on 16 vCPUs (AMD EPYC, Intel Xeon)."]}